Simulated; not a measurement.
{"formula": "Ba2Au4Zn3Sn", "space_group": "P-4m2", "property": "optical response and colour of a metal", "method": {"name": "r²SCAN", "program": "dft", "known_error": "In our tests on 21 metals, its reflectance near 633 nm missed the measured one by 4 percentage points in the median, but by 19 to 28 in copper, TiN and AuAl₂, and in an earlier test by 38 in VN."}, "notes": ["The spectrum is that of independent particles, without local fields or spin–orbit coupling. The free electrons' damping isn't calculated, but taken as 0.1 eV. The transitions between bands are smeared by 0.1 eV, and their lifetimes, which would smooth peaks and dips, are left out.", "A reflectance is a flat surface's at normal incidence, and the colour is that of its mirror reflection in daylight. They and ε are means over polarisations. The film is free-standing and has that mean ε, and the sunlight is AM1.5G. The sphere is far smaller than the wavelength, and a value for a range is a mean over photon energy.", "r²SCAN puts the filled d bands of Au too high, so any transitions from them begin too low, in a true metal by some tenths of an eV.", "The lowest plasmon is taken as the first energy at which ε₁ rises through zero with an ε₂ under 2, or under 5 if that zero is sharp. The strongest peak of energy loss can lie far higher. Over 8 eV ε₁ often grazes zero, so the plasmon can be many eV wide, and another zero could have counted. Its energy hasn't been tested against measurement."], "values": {"unscreened_plasma_energy_of_free_electrons_eV": 3.78, "least_unscreened_plasma_energy_over_polarisations_eV": 2.63, "polarisation_of_plasmon_and_onset": "across c", "lowest_plasmon_eV": 9.5, "interband_onset_eV": null, "reflectance_percent": {"450 nm": 68, "550 nm": 67, "633 nm": 67, "650 nm": 67}, "permittivity_at_633_nm": {"ε1": -13, "ε2": 22}, "interband_ε2": {"0.5 eV": 79, "0.75 eV": 57, "1 eV": 46, "1.25 eV": 31, "1.5 eV": 24, "2 eV": 21, "3 eV": 5.6, "5 eV": 5.5}, "plasmonic_quality_−ε1/ε2_at_633_nm": 0.56, "colour_CIELAB": {"L*": 85, "a*": 0, "b*": 0, "C*": 1}, "sunlight_absorbed_by_an_opaque_piece_percent": 33, "daylight_through_a_10_nm_film_percent": 25, "width_of_hyperbolic_range_eV": 0.0, "absorption_of_a_small_sphere_in_water_um2_per_um3": {"400 to 700 nm": 21, "700 to 1350 nm": 4.7}, "mean_interband_ε2_from_800_to_2500_nm": 45}, "structure": {"cell": {"a": 4.73, "c": 10.508}, "sites": [["Ba", "2g", 0, 0.5, 0.24], ["Au", "1a", 0, 0, 0], ["Au", "1b", 0.5, 0.5, 0], ["Au", "2g", 0, 0.5, 0.6357], ["Zn", "1c", 0.5, 0.5, 0.5], ["Zn", "2g", 0, 0.5, 0.8843], ["Sn", "1d", 0, 0, 0.5]], "relaxed_in": "r²SCAN", "starting_structure": "a calculated one from the Alexandria database"}, "ground_state": {"method": "r²SCAN", "program": "dft", "energy_above_hull_meV_per_atom": 33, "magnetic_order": "none"}, "notes_on_the_results": {"notes": ["The free electrons' plasma energy is 3.78 eV (4.2 across c and 2.6 along c). The plasmon is given for light polarised across c, where the crystal conducts best. That polarisation's ε₁ first rises through zero at 4.22 eV, but with an ε₂ of 3.6 that is too damped to count as a plasmon. With such a loss a zero counts only if its width is under a fifth of its energy, and this one's width is 2.73 eV. The lowest zero that is sharp, or has little loss, is the plasmon at 9.50 eV.", "Up to 8 eV, the mean ε₂ of the transitions between bands has a local peak of 6.0 at 5.2 eV. For light polarised across c, the ε₂ of the transitions between bands is already over 1 at 0.3 eV, the lowest energy that is looked at, so no onset is given. A clear window, in which it stays under 1 just above the plasmon, is looked for only where the plasmon lies under 5 eV.", "At 633 nm, depending on the polarisation, it reflects 70% across c and 62% along c, a contrast of 7 points by the unrounded values.", "Between 0.5 and 5 eV, a small sphere of it in water absorbs with its most prominent peak at 3.76 eV, where its cross-section for each volume is 88 μm² per μm³ and ε is −2.6 + 3.3i for the polarisation that absorbs most. The sphere's plasmon needs ε₁ near −3.5 and a small ε₂.", "From 3.55 eV to 4.13 eV, ε₁ is negative for one polarisation and positive for another, and that is the widest of several such stretches. But to count as hyperbolic it has to be larger in size than ε₂ in both, and no such range is 0.05 eV wide. Within that stretch it comes nearest at 3.84 eV, where ε is −2.0 + 3.1i across c and 1.8 + 5.3i along c."]}, "run_times": {"this_property": ["r²SCAN single point with independent-particle optics (10 atoms, 256 k-points, 128-point k-mesh for the optics, 151 bands, k·p interpolation between the k-points): 2.1 min on 4 vCPUs (AMD EPYC)."]}}